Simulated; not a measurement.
{"formula": "BeGeAs2", "space_group": "I-42d", "property": "point defect", "of": {"defect": "Be on Ge's site"}, "method": {"name": "HSE06 supercell at one k-point, with the atoms held where r²SCAN left them after a search in PBEsol, and corrected for its size", "program": "VASP 6.6.1, with our DFT code for the band gap and the permittivities, our DFT code for the step to the valence-band top, and pydefect 0.10.1 for the correction", "known_error": "This sort of defect wasn't checked systematically, but donors' levels deeper than 0.1 eV were 0.3 eV from measured ones on average, and anion vacancies' 0.5 eV. Any check of this hybrid's levels against measurement, here or in the notes, used r²SCAN's step from the supercell's highest filled level to the valence-band top. None was repeated with the hybrid's own step, which is used here. That step is calculated in our DFT code, and is taken to be the same in VASP."}, "notes": ["Charges from 0 to −2 were calculated, in a supercell of 48 atoms whose images lie 10.1 Å apart. There, at one mean-value k-point, away from Γ, VASP relaxed six defect structures with PBEsol, and then, with r²SCAN, the best at each charge that the defect held. A relaxation stops, often at its first step in the second functional, once it is predicted to gain under 4 meV more in the first or 8 meV in the second, and that gain is counted. One that runs out of steps may have up to 50 meV left. The size correction (after Kumagai and Oba) uses a static permittivity of 12.1 to 12.3 by axis.", "Only the nearest neighbours are listed, so longer bonds may be left out."], "caution": "Some of these results are doubtful; see the notes after them.", "values": {"host_band_gap_eV": 1.3, "stable_charges": [0, -1, -2], "further_charges_may_be_stable": true, "transition_levels": [{"charges": "0/-1", "above_valence_band_eV": null, "below_conduction_band_eV": null}, {"charges": "-1/-2", "above_valence_band_eV": null, "below_conduction_band_eV": null}]}, "structure": {"cell": {"a": 5.4, "c": 10.849}, "sites": [["Be", "4a", 0, 0, 0], ["Ge", "4b", 0, 0, 0.5], ["As", "8d", 0.2217, 0.25, 0.125]], "relaxed_in": "r²SCAN", "starting_structure": "a calculated one from the Materials Project"}, "ground_state": {"method": "r²SCAN", "program": "our DFT code", "energy_above_hull_meV_per_atom": 0, "magnetic_order": "none"}, "notes_on_the_results": {"notes": ["VASP then ran HSE06 on three of the defect's structures and on the perfect cell, with the atoms held. Those are the states that were stable in r²SCAN or might become so, and the hybrid hasn't tested any other charge. The valence-band top is the perfect cell's highest level, moved by HSE06's own step from its k-point to the true top, and the gap of 1.3 eV is HSE06's by our DFT code. The step from the perfect cell's highest filled level to the valence-band top is 0.67 eV, by two HSE06 runs in our DFT code on r²SCAN's structures: the perfect supercell at its one k-point, and the crystal's own cell on a k-mesh. Having only one k-point shifts that level, usually downwards through the exact exchange, and counting the step from it cancels that error.", "A carrier is widely spread in the hybrid. In so small a cell its exchange with itself and the size correction then make its level too deep, so that isn't settled. In our tests such acceptors came out 0.15 to 0.35 eV deeper than measured.", "As the Fermi level rises through the gap, the defect's charge goes from 0 to −1, then −2. (0/−1) isn't settled: at a charge of 0, a further hole may well be held like the one before it, but this method can't show by how much. (−1/−2) isn't settled, and came out 0.20 eV above the valence-band top and 1.09 eV below the conduction-band bottom. It isn't known whether the defect can turn positive.", "Counting from the valence-band top, the study from r²SCAN's energies, in the same gap, has (0/−1) shallow, about 0.035 eV from the valence-band top by a hydrogen-like model; (−1/−2) shallow, about 0.14 eV from the valence-band top by a hydrogen-like model.", "At a charge of −2, it has 4 As at 2.27 Å, where Ge had 4 As at 2.43 Å. At a charge of −1, with one unpaired electron and 38% of the atoms' spin on three As, it has 4 As at 2.25 to 2.32 Å, where Ge had 4 As at 2.43 Å.", "At a charge of −1 a carrier has a wide orbital, which in so small a cell gains up to 0.14 eV too much by exchange with itself, so it may be bound that much less.", "These further numbers aren't settled. By HSE06's own states, at 0, −1 and −2, (0/−1) lies 0.13 eV inside the valence band. The energy of so spread a hole depends on the cell. At its one k-point, the perfect crystal's highest filled level lies 0.67 eV below the valence-band top, and the hole gains up to 0.14 eV by exchange with itself.", "The remaining notes are on the crystal's structure and ground state.", "At its size, the gap in r²SCAN is typically 20 to 40% too narrow, by our tests, and can be under half the real one."]}, "run_times": {"this_property": ["Our DFT code, r²SCAN single point (8 atoms, 75 k-points): 8 s on 4 vCPUs (AMD EPYC).", "Our DFT code, HSE06 single point with band energies (8 atoms, 5×5×5 k-mesh, bands at 4 k-points): 63 s on 16 vCPUs (AMD EPYC).", "Our DFT code, r²SCAN single point with band energies (8 atoms, 147 k-points, bands at 4 k-points): 8 s on 4 vCPUs (AMD EPYC).", "Our DFT code, r²SCAN DFPT Γ-point phonons, permittivity and Born charges with their ground state (8 atoms, 147 k-points, 8×8×8 k-mesh for the density and further k-points of its own for the field's response): 3.5 min on 4 vCPUs (Intel Xeon 6975P-C).", "pydefect, finite-size charge corrections, 7 runs: 2 to 4 s each on 4 vCPUs (Intel Xeon), summing to 16 s.", "Our DFT code, HSE06 single point of the perfect supercell for the step to the valence-band top (48 atoms, 1 k-point): 16 s on 16 vCPUs (Intel Xeon).", "Our DFT code, HSE06 single point with band edges for the step to the valence-band top (8 atoms, 125 k-points): 17 s on 16 vCPUs (Intel Xeon).", "Its runs, timed or not, include those on the perfect crystal, and the semilocal search for the defect's structures."]}}